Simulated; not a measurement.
{"reaction": "[SiO₂(OH)₂]²⁻ + HF ⇌ [SiO₂F(OH)]²⁻ + H₂O", "what": "Exchange of hydroxide, oxide or water for HF, to give Si(IV) with 1 × fluoride, at a net charge of −2", "ligand": {"name": "fluoride", "as_a_neutral_molecule": "HF", "SMILES_without_its_movable_protons,_and_with_its_donors_numbered": "[F-:1]"}, "about": "An equilibrium in water at 25 °C and infinite dilution, of the sort that decides what wet etches, cleans and polishes dissolve and keep in solution. A complex here has one central atom, and is given in its lowest form found, with whatever number of bound waters that has. Ions and ligands are crossed to fill series, so many of these species would really precipitate, polymerise or react further, or form too slowly to be seen, and none of that is considered.", "series": ["Exchange of hydroxide, oxide or water for HF, to give M(IV) with 1 × fluoride, at a net charge of −2", "Exchange of hydroxide, oxide or water for L, with a charge of 0, to give Si(IV) with 1 × L, at a net charge of −2", "Exchange of hydroxide, oxide or water for HF, to give Si(IV) with n × fluoride, at a net charge of −2", "Exchange of hydroxide, oxide or water for HF, to give Si(IV) with 1 × fluoride, at a net charge of q"], "method": {"solvent": "There are two models of the water, both inside a continuum. The fuller one gives each solute 12 explicit outer waters, beyond any that are bound to its centre. The other has no outer waters. The continuum has no hydrogen bonds, and hydrates small or highly charged ions too weakly, so without outer waters a reaction that neutralises charge is often too favourable by many powers of ten.", "structures": "The learned potential OrbMol-v2, with a cheap continuum and corrections from DFT, searched the number of bound waters, the donors, the protons' places, the shape and the conformation. The lowest forms were then relaxed in B3LYP-D4 by PySCF, in C-PCM water with SMD's radii, with def2-SVP on H to F, def2-TZVP on heavier atoms (less the main groups' f functions), and diffuse functions on N, chalcogens and halogens. They were ranked by their free energy in ωB97M-V, the main method, less 8 kJ/mol for each bound water, which is our estimate of its gain from outer waters. The lowest was given outer waters, as were any close second and any likely form with one or two more bound waters, which may last only among outer ones. The lowest of those was then taken, by that method and the potential's vibrations, or by DFT's own where those were in doubt. It's used in every method. The model with no outer waters uses the form from which that cluster was begun, which needn't be its own lowest. Except under its clusters, a species is described below as it is with no outer waters.", "outer_waters": "The learned potential searched about 250 arrangements of the outer waters on that form, and B3LYP-D4 relaxed the whole of the likeliest cluster in which the solute keeps its protons and ligands. Its vibrations are from one-sided differences of DFT's forces, less the potential's estimate of their anharmonic error. A solute X has the chemical potential of X(H₂O)₁₂, less that of (H₂O)₁₂ at a twelfth of the liquid's concentration. One minimum so stands for the liquid's many arrangements. Bound waters may come off as it relaxes, which leaves more than 12 outer ones, and those further ones are subtracted at water's own chemical potential. The solute's conformation isn't searched again among the waters, so it may keep an inner hydrogen bond that they would really open. A free ligand, or an ion with only water's ligands, usually has the mean of two or three independent searches. Any CCSD(T) value with outer waters is ωB97M-V's, plus what CCSD(T) changes in the reaction without them, in which each proton is for this counted as H₃O⁺ less H₂O. There is none if a species has another form among the waters.", "free_energies": "All methods share the terms for nuclear motion: a rigid rotor with B3LYP-D4's unscaled harmonic vibrations, from differences of its forces, with Grimme's free-rotor entropy for modes under about 100 cm⁻¹. Small imaginary wavenumbers, which waters' nearly free turns often give, count as real. The terms include the spin's multiplicity and the symmetry number, which for a complex and its clusters is that of its donors on the nearest ideal polyhedron, halved if it's chiral and its ligand isn't. A linear complex has the whole molecule's, if that is larger. Other forms, conformers and orbital degeneracy aren't counted. Solutes are at 1 mol/L, and water is the pure liquid.", "energies": "Final energies are single points by PySCF, in the def2-TZVPD basis with density fitting, in SMD's continuum of water at 25 °C, with SMD18's radii for Br and I and at least 2 Å for each metal. Elements past Kr have def2's scalar-relativistic core potentials, and there is no other relativity, no spin–orbit coupling and no counterpoise correction. The second continuum is C-PCM, with 1.2 times the van der Waals radii (1.32 Å for H, and at least 2.4 Å for metals) and no surface tensions. The values in a vacuum are on the same structures. There most ions with two or more negative charges don't bind their last electrons, which only the basis holds in. CCSD(T) is a composite estimate of its basis limit in a vacuum, with ωB97M-V's solvation energy added: Hartree–Fock in quadruple zeta, MP2's correlation extrapolated from triple and quadruple zeta (both by PySCF), and Psi4's DLPNO-CCSD(T) less its local MP2 in triple zeta, with its normal cut-offs, but for a tight one on pairs and looser ones on triples. The bases are jun-cc-pV(n+d)Z for H, B to F and Al to Cl, cc-pwCVnZ for the d block, and aug-cc-pwCVnZ less its highest diffuse shell for the heavier p block, with core potentials from Cu on. The d block's outer cores and the heavier p block's d shells are correlated, and other cores are frozen. On 14 small reactions of ours, the local approximation was 0.014 eV (0.6% of their mean size) from canonical CCSD(T) on average, and at most 0.04 eV (3%), and bound every complex a little too weakly.", "water": "With outer waters, a water molecule's chemical potential is the step from (H₂O)₁₂ to (H₂O)₁₃, by the means of about 16 searches of each. Without them, it's that of one molecule in the continuum, at 55.34 mol/L.", "properties": "Charges, spins and Wiberg's bond orders are of ωB97M-V's orbitals in SMD, in intrinsic atomic orbitals that are built on the free atoms' Hartree–Fock orbitals. The frontier levels are that calculation's too, where the lowest empty one is often a diffuse state, and the dipole is about the centre of mass.", "tests": "Of 464 species that were searched again with twice the starts, 13 came out over 14 kJ/mol lower with outer waters, which is 2.5 powers of ten in a constant, and 13 as much higher. The largest fall was 25 kJ/mol. Of 925 searches of outer waters on ions that had several, 1 ended over 25 kJ/mol above their middle one, or the lower of two. Such a stray is left out, but wouldn't be noticed in a complex with a ligand, which nearly always has only one. In 189 reactions with no outer waters, ωB97M-V/def2-QZVPPD was 2.9 kJ/mol from the main method on average (4.2% of their free energies' mean size). In 189 reactions with no outer waters, ωB97M-V by Psi4 was 0.9 kJ/mol from the main method on average (1.3% of their free energies' mean size).", "runs": "The runs below include those on rival forms, whose warnings needn't apply to the forms that are used."}, "results": [{"model": "with 12 outer waters", "equation": "[SiO₂(OH)₂]²⁻ + HF ⇌ [SiO₂F(OH)]²⁻ + H₂O", "known_error": "We found too few measured constants of this sort to check it. As a rough guide, this is the check of our binding constants. Against 553 binding constants that were measured, or follow from measured constants, ωB97M-V's values with 12 outer waters were 2.5 powers of ten off on average (50% of their mean size), with a mean error of +1.8.", "scatter": "Independent searches of one solute's outer waters scatter by about 6 kJ/mol, which here is a standard deviation of about 1.3 in the value.", "log₁₀ K of exchange": {"ωB97M-V": 5.2, "PBE0-D3(BJ)": 4.6, "r²SCAN-D4": 3.6, "CCSD(T)": 4.9}, "agreement": "The 4 methods agree in sign, and span 1.6, or 31% of ωB97M-V's value. They share the structures and the model of the water, whose errors aren't in that spread."}, {"model": "with no outer waters", "equation": "[SiO₂(OH)₂]²⁻ + HF ⇌ [SiO₂F(OH)]²⁻ + H₂O", "known_error": "We found too few measured constants of this sort to check it. As a rough guide, this is the check of our binding constants. Against 553 binding constants that were measured, or follow from measured constants, ωB97M-V's values with no outer waters were 9.3 powers of ten off on average (185% of their mean size), with a mean error of +9.3.", "log₁₀ K of exchange": {"ωB97M-V": 10.4, "PBE0-D3(BJ)": 10.2, "r²SCAN-D4": 10.7, "LC-ωPBE-D3(BJ)": 10.4, "CCSD(T)": 10.2}, "agreement": "The 5 methods agree in sign, and span 0.5, or 5% of ωB97M-V's value. They share the structures and the model of the water, whose errors aren't in that spread.", "in_another_continuum": {"ωB97M-V in C-PCM": 11.0}}], "free_energy's_parts_kJ_per_mol": {"ωB97M-V energy in a vacuum": -82.1, "ωB97M-V SMD solvation": 13.6, "B3LYP-D4 nuclear motion, with spin and symmetry": 9.2, "total with no outer waters": -59.3, "ωB97M-V change to the model with outer waters": 29.9, "total with 12 outer waters": -29.4}, "species": [{"species": "[SiO₂(OH)₂]²⁻", "spin": "singlet", "coordination_number": 4, "shape": "tetrahedral", "bonds_to_the_centre": [{"donor": "O", "B3LYP-D4_lengths_Å": [1.593, 1.598], "ωB97M-V_bond_orders": [1.0, 1.0]}, {"donor": "OH", "B3LYP-D4_lengths_Å": [1.719, 1.719], "ωB97M-V_bond_orders": [0.59, 0.59]}], "ωB97M-V_charges_e": {"Si": 1.77, "OH, on average": -0.59, "O, on average": -1.3}, "most_positive_proton": {"on": "O", "ωB97M-V_charge_e": 0.391, "B3LYP-D4_bond_length_Å": 0.967}, "ωB97M-V_levels_eV": {"highest filled": -8.659, "lowest empty": 0.927}, "ωB97M-V_dipole_D": 7.81, "ωB97M-V_SMD_solvation_energy_kJ_per_mol": -1032.9, "CCSD_T1_diagnostic": 0.0175, "B3LYP-D4_zero_point_energy_kJ_per_mol": 88.7, "symmetry_number": 2, "searched": {"relaxations by the learned potential": 264, "constitutions ranked by DFT": 9, "forms that DFT began to relax": 7}, "its_clusters_with_outer_waters": [{"hydrogen_bonds_given_to_the_outer_waters": 2, "hydrogen_bonds_taken_from_them": 8, "ωB97M-V_charge_on_them_e": -0.68, "B3LYP-D4_bonds_to_the_centre_Å": {"O": [1.605, 1.613], "OH": [1.678, 1.679]}, "ωB97M-V_chemical_potential_less_that_with_no_outer_waters_kJ_per_mol": -88.7}, {"hydrogen_bonds_given_to_the_outer_waters": 2, "hydrogen_bonds_taken_from_them": 8, "ωB97M-V_charge_on_them_e": -0.65, "B3LYP-D4_bonds_to_the_centre_Å": {"O": [1.605, 1.615], "OH": [1.678, 1.683]}, "ωB97M-V_chemical_potential_less_that_with_no_outer_waters_kJ_per_mol": -84.2}, {"hydrogen_bonds_given_to_the_outer_waters": 2, "hydrogen_bonds_taken_from_them": 8, "ωB97M-V_charge_on_them_e": -0.67, "B3LYP-D4_bonds_to_the_centre_Å": {"O": [1.61, 1.61], "OH": [1.667, 1.688]}, "ωB97M-V_chemical_potential_less_that_with_no_outer_waters_kJ_per_mol": -87.5}]}, {"species": "HF", "spin": "singlet", "most_positive_proton": {"on": "F", "ωB97M-V_charge_e": 0.511, "B3LYP-D4_bond_length_Å": 0.936}, "ωB97M-V_most_negative_donor's_charge_e": -0.51, "ωB97M-V_levels_eV": {"highest filled": -14.327, "lowest empty": 2.126}, "ωB97M-V_dipole_D": 2.17, "ωB97M-V_SMD_solvation_energy_kJ_per_mol": -17.9, "CCSD_T1_diagnostic": 0.01, "B3LYP-D4_zero_point_energy_kJ_per_mol": 23.4, "symmetry_number": 1, "searched": {"relaxations by the learned potential": 88, "constitutions ranked by DFT": 1, "forms that DFT began to relax": 1}, "its_clusters_with_outer_waters": [{"hydrogen_bonds_given_to_the_outer_waters": 1, "hydrogen_bonds_taken_from_them": 2, "ωB97M-V_charge_on_them_e": 0.17, "ωB97M-V_chemical_potential_less_that_with_no_outer_waters_kJ_per_mol": -12.1}, {"hydrogen_bonds_given_to_the_outer_waters": 1, "hydrogen_bonds_taken_from_them": 1, "ωB97M-V_charge_on_them_e": 0.16, "ωB97M-V_chemical_potential_less_that_with_no_outer_waters_kJ_per_mol": -9.1}, {"hydrogen_bonds_given_to_the_outer_waters": 1, "hydrogen_bonds_taken_from_them": 2, "ωB97M-V_charge_on_them_e": 0.17, "ωB97M-V_chemical_potential_less_that_with_no_outer_waters_kJ_per_mol": -8.6}]}, {"species": "[SiO₂F(OH)]²⁻", "spin": "singlet", "coordination_number": 4, "shape": "tetrahedral", "bonds_to_the_centre": [{"donor": "F", "B3LYP-D4_lengths_Å": [1.686], "ωB97M-V_bond_orders": [0.5]}, {"donor": "O", "B3LYP-D4_lengths_Å": [1.587, 1.589], "ωB97M-V_bond_orders": [1.02, 1.02]}, {"donor": "OH", "B3LYP-D4_lengths_Å": [1.704], "ωB97M-V_bond_orders": [0.61]}], "ωB97M-V_charges_e": {"Si": 1.81, "F": -0.65, "O, on average": -1.29, "OH": -0.57}, "most_positive_proton": {"on": "O", "ωB97M-V_charge_e": 0.396, "B3LYP-D4_bond_length_Å": 0.968}, "ωB97M-V_levels_eV": {"highest filled": -8.756, "lowest empty": 0.951}, "ωB97M-V_dipole_D": 6.47, "ωB97M-V_SMD_solvation_energy_kJ_per_mol": -1006.4, "CCSD_T1_diagnostic": 0.0166, "B3LYP-D4_zero_point_energy_kJ_per_mol": 59.8, "symmetry_number": 1, "searched": {"relaxations by the learned potential": 264, "constitutions ranked by DFT": 7, "forms that DFT began to relax": 8}, "other_forms": [{"form": "[SiF(OH)₅]²⁻", "spin": "singlet", "shape": "octahedral", "donors": {"F": 1, "OH": 5}, "free_energy_above_it_with_no_outer_waters_kJ_per_mol": {"ωB97M-V": 26.3, "PBE0-D3(BJ)": 33.9, "r²SCAN-D4": 24.3, "LC-ωPBE-D3(BJ)": 31.6}}], "B3LYP-D4_harmonic_wavenumbers_cm⁻¹": "205 274 319 374 398 410 648 717 864 922 1047 3814", "B3LYP-D4_atoms_Å": "Si 0.000 0.000 0.000; F -1.546 -0.606 -0.291; O 0.099 0.306 1.554; O 0.935 -1.388 -0.320; O 0.269 1.114 -1.101; H 1.105 -1.521 -1.263", "forms_compared_with_outer_waters": {"about": "Each is from its own search, and as DFT left it. Their free energies are by ωB97M-V and the learned potential's vibrations, and are unsure by about 10 kJ/mol. ", "forms": [{"form": "[SiO₂F(OH)]²⁻", "spin": "singlet", "shape": "tetrahedral", "donors": {"F": 1, "O": 2, "OH": 1}, "free_energy_kJ_per_mol": 0}, {"form": "[SiF(OH)₅]²⁻", "spin": "singlet", "shape": "octahedral", "donors": {"F": 1, "OH": 5}, "free_energy_kJ_per_mol": 40}]}, "its_clusters_with_outer_waters": [{"hydrogen_bonds_given_to_the_outer_waters": 1, "hydrogen_bonds_taken_from_them": 7, "ωB97M-V_charge_on_them_e": -0.61, "B3LYP-D4_bonds_to_the_centre_Å": {"F": [1.648], "O": [1.599, 1.601], "OH": [1.669]}, "ωB97M-V_chemical_potential_less_that_with_no_outer_waters_kJ_per_mol": -75.8}], "the_first_cluster's_B3LYP-D4_atoms_Å": "Si 0.000 0.000 0.000; F -1.516 -0.625 -0.161; O 0.200 0.343 1.552; O 0.909 -1.325 -0.451; O 0.159 1.217 -1.024; H 1.800 -1.127 -0.842; O -0.319 2.795 2.324; H 0.534 3.241 2.424; H -0.091 1.851 2.042; O -0.411 -1.567 3.241; H -0.200 -0.793 2.626; H 0.084 -1.387 4.054; O -3.947 1.930 -0.024; H -4.612 2.628 -0.115; H -3.077 2.401 -0.081; O 3.488 -2.474 2.472; H 2.620 -2.835 2.160; H 3.615 -2.853 3.355; O 1.016 -3.199 1.539; H 1.000 -2.578 0.767; H 0.480 -2.726 2.224; O -0.158 -5.595 0.876; H 0.462 -6.279 1.168; H 0.277 -4.741 1.120; O 2.702 0.230 2.508; H 1.768 0.239 2.150; H 2.966 -0.716 2.537; O -1.510 3.162 -0.193; H -0.925 2.466 -0.605; H -1.158 3.208 0.725; O 3.267 -0.609 -1.595; H 2.795 -0.071 -2.273; H 3.583 0.056 -0.931; O 3.954 1.271 0.298; H 3.560 0.887 1.121; H 3.305 1.969 0.035; O 1.549 0.844 -3.225; H 1.858 1.720 -3.500; H 0.977 1.008 -2.411; O 1.979 3.053 -0.450; H 1.275 2.362 -0.645; H 1.651 3.524 0.330"}], "run_times": ["a search by a learned potential (OrbMol-v2, with a cheap continuum), with single points by B3LYP-D4 in C-PCM water in PySCF, 4 runs (2 to 13 atoms): 18 to 76 s each on 8 vCPUs (AMD EPYC, Intel Xeon).", "relaxation of the likeliest forms by B3LYP-D4 in C-PCM water, in PySCF, 6 runs (2 to 13 atoms): 16 to 162 s each on 4 vCPUs (AMD EPYC).", "a search by a learned potential (OrbMol-v2, with a cheap continuum), with single points and forces by B3LYP-D4 in C-PCM water in PySCF, 2 runs (12 to 13 atoms): 115 to 120 s each on 8 vCPUs (AMD EPYC).", "vibrations by B3LYP-D4 in C-PCM water, in PySCF, 5 runs (2 to 12 atoms): 5 to 241 s each on 4 vCPUs (AMD EPYC).", "def2-TZVPD single points in PySCF, in four functionals in SMD water, and in ωB97M-V also in C-PCM and a vacuum, 7 runs (2 to 12 atoms): 9 to 201 s each on 4 vCPUs (AMD EPYC).", "a search for forms with more bound waters by a learned potential (OrbMol-v2, with a cheap continuum), with single points by B3LYP-D4 in C-PCM water in PySCF (13 atoms): 33 s on 8 vCPUs (AMD EPYC).", "a search of outer waters by a learned potential (OrbMol-v2, with a cheap continuum), 8 runs (38 to 48 atoms): 374 to 1,041 s each on 32 vCPUs (AMD EPYC, Intel Xeon).", "relaxation with outer waters by B3LYP-D4 in C-PCM water, in PySCF, 8 runs (38 to 48 atoms): 313 to 1,036 s each on 16 vCPUs (AMD EPYC, Intel Xeon).", "vibrations with outer waters by B3LYP-D4 in C-PCM water, in PySCF, 7 runs (38 to 43 atoms): 856 to 1,886 s each on 32 vCPUs (AMD EPYC).", "def2-TZVPD single points in PySCF, in three functionals in SMD water, 5 runs (42 to 48 atoms): 465 to 855 s each on 16 vCPUs (AMD EPYC).", "def2-TZVPD single points in PySCF, in three functionals in SMD water, 3 runs (38 atoms): 551 to 857 s each on 8 vCPUs (AMD EPYC, Intel Xeon)."]}